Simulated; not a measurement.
{"series": "A free film of Hf0.5Zr0.5O2 with faces that come from the fluorite cube's {111}, 3 layers of cations thick, at its crystal's own lattice, with 4 × (H2O taken up) on each face of the cell", "what_changes": "the phase and its face", "about": "These values are gathered from the members' own records, and the series may have further members that aren't given here. A pair of members is compared in the methods that have both. The methods disagree on it if two put it in opposite orders, each by more than any stated margin, and it's otherwise too close to tell if one is within that margin. Signs are counted likewise. A percentage is null where the mean size is within the margin. Agreement between methods doesn't show that they're right.", "quantities": [{"quantity": "the mean surface energy of its two faces, against free H2O at 0 K, in J/m²", "methods_and_checks": ["Single points, in VASP unless another code is named, on r²SCAN+rVV10 structures that the learned potential PET-MAD searched, at 0 K with static nuclei. One-shot HSE06 is HSE06's energy and levels on r²SCAN+rVV10's orbitals, without self-consistency. r²SCAN+rVV10's adsorption energies of water, with no vibrations, against 10 heats measured on oxides' powders: 39% off on average (our mark is 25%), and 10 are too large in size; the changes between them are 59% off (mark 50%), and 26 of 33 go the right way. This missed our marks. r²SCAN+rVV10's adsorption energies of water and ammonia, with no vibrations, against 6 from thermal desorption off single faces of TiO2 and MgO: 24% off on average (our mark is 25%), and 5 are too large in size; the changes between them are 40% off (mark 50%), and 6 of 6 go the right way. This met our marks. r²SCAN+rVV10's surface energies with water, against 7 measured on powders: 62% off on average (our mark is 25%), and 0 are too large in size; the changes between them are 92% off (mark 50%), and 13 of 17 go the right way. This missed our marks. A search with twice the effort, from another seed, found a lower form, by over 0.02 J/m², in 3 of 34 films with an ending or moved ions that keep their phase. The largest gain was 0.09 J/m², or 8% of their mean surface energy. The records give the forms so found, but a film with no such start may have missed as much."], "members": [{"member": "monoclinic (P2₁/c), (-111)", "note": "Some of its molecules are on no cation, and its levels depend on how those are turned, so they aren't compared.", "r²SCAN+rVV10": -0.398, "r²SCAN": -0.422, "PBEsol": -0.512, "LDA": -0.832, "one-shot HSE06": -0.298, "HSE06": -0.306}, {"member": "monoclinic (P2₁/c), (111)", "r²SCAN+rVV10": -0.169, "r²SCAN": -0.198, "PBEsol": -0.239, "LDA": -0.527, "one-shot HSE06": -0.075, "HSE06": -0.081}, {"member": "polar orthorhombic (Pca2₁), (111)", "note": "Its faces have over 11 μC/cm² of uncancelled charge. Some of its molecules are on no cation, and its levels depend on how those are turned, so they aren't compared."}, {"member": "tetragonal (P4₂/nmc), (101)", "note": "A film that we count as having left this phase is 0.06 J/m² lower in r²SCAN+rVV10. The bare film that its change counts from is only metastable, 0.02 J/m² over one that has left the phase, in r²SCAN+rVV10.", "r²SCAN+rVV10": -0.301, "r²SCAN": -0.332, "PBEsol": -0.348, "LDA": -0.663, "one-shot HSE06": -0.189, "HSE06": -0.195}], "agreement": {"margin": 0.02, "all methods": {"on_each_member's_sign": {"agree": 3, "disagree": 0}, "on_each_pair's_order": {"agree": 3, "disagree": 0}}, "r²SCAN against r²SCAN+rVV10": {"on_each_member's_sign": {"agree": 3, "disagree": 0}, "on_each_pair's_order": {"agree": 3, "disagree": 0}, "mean_difference": -0.028, "mean_absolute_difference_as_percent_of_the_mean_size": 9.7, "mean_absolute_difference_in_changes_between_members_as_percent_of_their_mean_size": 3.1}, "PBEsol against r²SCAN+rVV10": {"on_each_member's_sign": {"agree": 3, "disagree": 0}, "on_each_pair's_order": {"agree": 3, "disagree": 0}, "mean_difference": -0.077, "mean_absolute_difference_as_percent_of_the_mean_size": 26.6, "mean_absolute_difference_in_changes_between_members_as_percent_of_their_mean_size": 29.3}, "LDA against r²SCAN+rVV10": {"on_each_member's_sign": {"agree": 3, "disagree": 0}, "on_each_pair's_order": {"agree": 3, "disagree": 0}, "mean_difference": -0.385, "mean_absolute_difference_as_percent_of_the_mean_size": 132.9, "mean_absolute_difference_in_changes_between_members_as_percent_of_their_mean_size": 33.2}, "one-shot HSE06 against r²SCAN+rVV10": {"on_each_member's_sign": {"agree": 3, "disagree": 0}, "on_each_pair's_order": {"agree": 3, "disagree": 0}, "mean_difference": 0.102, "mean_absolute_difference_as_percent_of_the_mean_size": 35.3, "mean_absolute_difference_in_changes_between_members_as_percent_of_their_mean_size": 7.9}, "HSE06 against r²SCAN+rVV10": {"on_each_member's_sign": {"agree": 3, "disagree": 0}, "on_each_pair's_order": {"agree": 3, "disagree": 0}, "mean_difference": 0.0953, "mean_absolute_difference_as_percent_of_the_mean_size": 32.9, "mean_absolute_difference_in_changes_between_members_as_percent_of_their_mean_size": 7.9}}}, {"quantity": "the film's energy over the compound's usual crystal, against free H2O at 0 K, in meV per cation", "methods_and_checks": ["Single points, in VASP unless another code is named, on r²SCAN+rVV10 structures that the learned potential PET-MAD searched, at 0 K with static nuclei. One-shot HSE06 is HSE06's energy and levels on r²SCAN+rVV10's orbitals, without self-consistency. r²SCAN+rVV10's adsorption energies of water, with no vibrations, against 10 heats measured on oxides' powders: 39% off on average (our mark is 25%), and 10 are too large in size; the changes between them are 59% off (mark 50%), and 26 of 33 go the right way. This missed our marks. r²SCAN+rVV10's adsorption energies of water and ammonia, with no vibrations, against 6 from thermal desorption off single faces of TiO2 and MgO: 24% off on average (our mark is 25%), and 5 are too large in size; the changes between them are 40% off (mark 50%), and 6 of 6 go the right way. This met our marks. r²SCAN+rVV10's surface energies with water, against 7 measured on powders: 62% off on average (our mark is 25%), and 0 are too large in size; the changes between them are 92% off (mark 50%), and 13 of 17 go the right way. This missed our marks. A search with twice the effort, from another seed, found a lower form, by over 0.02 J/m², in 3 of 34 films with an ending or moved ions that keep their phase. The largest gain was 0.09 J/m², or 8% of their mean surface energy. The records give the forms so found, but a film with no such start may have missed as much."], "members": [{"member": "monoclinic (P2₁/c), (-111)", "note": "Some of its molecules are on no cation, and its levels depend on how those are turned, so they aren't compared.", "r²SCAN+rVV10": -182.3, "r²SCAN": -193.1, "PBEsol": -234.3, "LDA": -380.3, "one-shot HSE06": -136.4, "HSE06": -140.1}, {"member": "monoclinic (P2₁/c), (111)", "r²SCAN+rVV10": -86.3, "r²SCAN": -101.0, "PBEsol": -121.9, "LDA": -268.8, "one-shot HSE06": -38.0, "HSE06": -41.4}, {"member": "polar orthorhombic (Pca2₁), (111)", "note": "Its faces have over 11 μC/cm² of uncancelled charge. Some of its molecules are on no cation, and its levels depend on how those are turned, so they aren't compared.", "r²SCAN+rVV10": -76.1, "r²SCAN": -76.1, "PBEsol": -106.1, "LDA": -271.6, "one-shot HSE06": -6.0, "HSE06": -9.3}, {"member": "tetragonal (P4₂/nmc), (101)", "note": "A film that we count as having left this phase is 0.06 J/m² lower in r²SCAN+rVV10. The bare film that its change counts from is only metastable, 0.02 J/m² over one that has left the phase, in r²SCAN+rVV10.", "r²SCAN+rVV10": -46.4, "r²SCAN": -41.6, "PBEsol": -56.5, "LDA": -226.3, "one-shot HSE06": 37.1, "HSE06": 33.6}], "agreement": {"margin": 3.0, "all methods": {"on_each_member's_sign": {"agree": 3, "disagree": 1}, "on_each_pair's_order": {"agree": 5, "disagree": 0, "too_close_to_tell": 1}}, "r²SCAN against r²SCAN+rVV10": {"on_each_member's_sign": {"agree": 4, "disagree": 0}, "on_each_pair's_order": {"agree": 6, "disagree": 0}, "mean_difference": -5.17, "mean_absolute_difference_as_percent_of_the_mean_size": 7.7, "mean_absolute_difference_in_changes_between_members_as_percent_of_their_mean_size": 16.6}, "PBEsol against r²SCAN+rVV10": {"on_each_member's_sign": {"agree": 4, "disagree": 0}, "on_each_pair's_order": {"agree": 6, "disagree": 0}, "mean_difference": -31.9, "mean_absolute_difference_as_percent_of_the_mean_size": 32.7, "mean_absolute_difference_in_changes_between_members_as_percent_of_their_mean_size": 31.4}, "LDA against r²SCAN+rVV10": {"on_each_member's_sign": {"agree": 4, "disagree": 0}, "on_each_pair's_order": {"agree": 5, "disagree": 0, "too_close_to_tell": 1}, "mean_difference": -189.0, "mean_absolute_difference_as_percent_of_the_mean_size": 193.3, "mean_absolute_difference_in_changes_between_members_as_percent_of_their_mean_size": 16.1}, "one-shot HSE06 against r²SCAN+rVV10": {"on_each_member's_sign": {"agree": 3, "disagree": 1}, "on_each_pair's_order": {"agree": 6, "disagree": 0}, "mean_difference": 62.0, "mean_absolute_difference_as_percent_of_the_mean_size": 63.4, "mean_absolute_difference_in_changes_between_members_as_percent_of_their_mean_size": 32.2}, "HSE06 against r²SCAN+rVV10": {"on_each_member's_sign": {"agree": 3, "disagree": 1}, "on_each_pair's_order": {"agree": 6, "disagree": 0}, "mean_difference": 58.5, "mean_absolute_difference_as_percent_of_the_mean_size": 59.8, "mean_absolute_difference_in_changes_between_members_as_percent_of_their_mean_size": 32.4}}}, {"quantity": "the film's gap, in eV", "methods_and_checks": ["Single points, in VASP unless another code is named, on r²SCAN+rVV10 structures that the learned potential PET-MAD searched, at 0 K with static nuclei. One-shot HSE06 is HSE06's energy and levels on r²SCAN+rVV10's orbitals, without self-consistency. The crystals' ionisation energies in HSE06, one-shot or self-consistent, against 9 from photoemission on oxides and GaN: 7% off on average (our mark is 10%), and 3 are too large in size; the changes between them are 71% off (mark 50%), and 24 of 27 go the right way. This missed our marks. A search with twice the effort, from another seed, found a lower form, by over 0.02 J/m², in 3 of 34 films with an ending or moved ions that keep their phase. The largest gain was 0.09 J/m², or 8% of their mean surface energy. The records give the forms so found, but a film with no such start may have missed as much. With hydrogen on the faces, the levels depend on which of several nearly tied arrangements is lowest. In 33 of our first 94 watered films with several forms, those within 0.1 eV of each other differed by over 0.5 eV in the vacuum's step, and by up to 1.9 eV, or 30% of an ionisation energy. One-shot gaps are wider than self-consistent ones by 10% in TiO2, 32% in CeO2, and within 5% of them in our other compounds that had both."], "members": [{"member": "monoclinic (P2₁/c), (-111)", "note": "Some of its molecules are on no cation, and its levels depend on how those are turned, so they aren't compared."}, {"member": "monoclinic (P2₁/c), (111)", "r²SCAN+rVV10": 4.6, "one-shot HSE06": 5.81, "HSE06": 5.71}, {"member": "polar orthorhombic (Pca2₁), (111)", "note": "Its faces have over 11 μC/cm² of uncancelled charge. Some of its molecules are on no cation, and its levels depend on how those are turned, so they aren't compared."}, {"member": "tetragonal (P4₂/nmc), (101)", "note": "A film that we count as having left this phase is 0.06 J/m² lower in r²SCAN+rVV10. The bare film that its change counts from is only metastable, 0.02 J/m² over one that has left the phase, in r²SCAN+rVV10.", "r²SCAN+rVV10": 4.85, "one-shot HSE06": 5.64, "HSE06": 5.57}], "agreement": {"margin": 0.05, "all methods": {"on_each_member's_sign": {"agree": 2, "disagree": 0}, "on_each_pair's_order": {"agree": 0, "disagree": 1}}, "one-shot HSE06 against r²SCAN+rVV10": {"on_each_member's_sign": {"agree": 2, "disagree": 0}, "on_each_pair's_order": {"agree": 0, "disagree": 1}, "mean_difference": 1.0, "mean_absolute_difference_as_percent_of_the_mean_size": 21.2, "mean_absolute_difference_in_changes_between_members_as_percent_of_their_mean_size": 168.0}, "HSE06 against r²SCAN+rVV10": {"on_each_member's_sign": {"agree": 2, "disagree": 0}, "on_each_pair's_order": {"agree": 0, "disagree": 1}, "mean_difference": 0.915, "mean_absolute_difference_as_percent_of_the_mean_size": 19.4, "mean_absolute_difference_in_changes_between_members_as_percent_of_their_mean_size": 156.0}}}, {"quantity": "the crystal's ionisation energy through the film's faces, as their mean, in eV", "methods_and_checks": ["Single points, in VASP unless another code is named, on r²SCAN+rVV10 structures that the learned potential PET-MAD searched, at 0 K with static nuclei. One-shot HSE06 is HSE06's energy and levels on r²SCAN+rVV10's orbitals, without self-consistency. The crystals' ionisation energies in HSE06, one-shot or self-consistent, against 9 from photoemission on oxides and GaN: 7% off on average (our mark is 10%), and 3 are too large in size; the changes between them are 71% off (mark 50%), and 24 of 27 go the right way. This missed our marks. A search with twice the effort, from another seed, found a lower form, by over 0.02 J/m², in 3 of 34 films with an ending or moved ions that keep their phase. The largest gain was 0.09 J/m², or 8% of their mean surface energy. The records give the forms so found, but a film with no such start may have missed as much. With hydrogen on the faces, the levels depend on which of several nearly tied arrangements is lowest. In 33 of our first 94 watered films with several forms, those within 0.1 eV of each other differed by over 0.5 eV in the vacuum's step, and by up to 1.9 eV, or 30% of an ionisation energy. One-shot gaps are wider than self-consistent ones by 10% in TiO2, 32% in CeO2, and within 5% of them in our other compounds that had both."], "members": [{"member": "monoclinic (P2₁/c), (-111)", "note": "Some of its molecules are on no cation, and its levels depend on how those are turned, so they aren't compared."}, {"member": "monoclinic (P2₁/c), (111)", "r²SCAN+rVV10": 6.33, "one-shot HSE06": 7.06, "HSE06": 7.04}, {"member": "polar orthorhombic (Pca2₁), (111)", "note": "Its faces have over 11 μC/cm² of uncancelled charge. Some of its molecules are on no cation, and its levels depend on how those are turned, so they aren't compared."}, {"member": "tetragonal (P4₂/nmc), (101)", "note": "A film that we count as having left this phase is 0.06 J/m² lower in r²SCAN+rVV10. The bare film that its change counts from is only metastable, 0.02 J/m² over one that has left the phase, in r²SCAN+rVV10.", "r²SCAN+rVV10": 5.85, "one-shot HSE06": 6.55, "HSE06": 6.53}], "agreement": {"margin": 0.05, "all methods": {"on_each_member's_sign": {"agree": 2, "disagree": 0}, "on_each_pair's_order": {"agree": 1, "disagree": 0}}, "one-shot HSE06 against r²SCAN+rVV10": {"on_each_member's_sign": {"agree": 2, "disagree": 0}, "on_each_pair's_order": {"agree": 1, "disagree": 0}, "mean_difference": 0.715, "mean_absolute_difference_as_percent_of_the_mean_size": 11.7, "mean_absolute_difference_in_changes_between_members_as_percent_of_their_mean_size": 6.2}, "HSE06 against r²SCAN+rVV10": {"on_each_member's_sign": {"agree": 2, "disagree": 0}, "on_each_pair's_order": {"agree": 1, "disagree": 0}, "mean_difference": 0.695, "mean_absolute_difference_as_percent_of_the_mean_size": 11.4, "mean_absolute_difference_in_changes_between_members_as_percent_of_their_mean_size": 6.2}}}, {"quantity": "the energy of the change from the bare film, against free H2O at 0 K, in eV for each (H2O taken up)", "methods_and_checks": ["Single points, in VASP unless another code is named, on r²SCAN+rVV10 structures that the learned potential PET-MAD searched, at 0 K with static nuclei. One-shot HSE06 is HSE06's energy and levels on r²SCAN+rVV10's orbitals, without self-consistency. r²SCAN+rVV10's adsorption energies of water, with no vibrations, against 10 heats measured on oxides' powders: 39% off on average (our mark is 25%), and 10 are too large in size; the changes between them are 59% off (mark 50%), and 26 of 33 go the right way. This missed our marks. r²SCAN+rVV10's adsorption energies of water and ammonia, with no vibrations, against 6 from thermal desorption off single faces of TiO2 and MgO: 24% off on average (our mark is 25%), and 5 are too large in size; the changes between them are 40% off (mark 50%), and 6 of 6 go the right way. This met our marks. r²SCAN+rVV10's surface energies with water, against 7 measured on powders: 62% off on average (our mark is 25%), and 0 are too large in size; the changes between them are 92% off (mark 50%), and 13 of 17 go the right way. This missed our marks. A search with twice the effort, from another seed, found a lower form, by over 0.02 J/m², in 3 of 34 films with an ending or moved ions that keep their phase. The largest gain was 0.09 J/m², or 8% of their mean surface energy. The records give the forms so found, but a film with no such start may have missed as much."], "members": [{"member": "monoclinic (P2₁/c), (-111)", "note": "Some of its molecules are on no cation, and its levels depend on how those are turned, so they aren't compared.", "r²SCAN+rVV10": -1.252, "r²SCAN": -1.112, "PBEsol": -1.126, "LDA": -1.492, "one-shot HSE06": -0.95, "HSE06": -0.954}, {"member": "monoclinic (P2₁/c), (111)", "r²SCAN+rVV10": -1.367, "r²SCAN": -1.216, "PBEsol": -1.194, "LDA": -1.597, "one-shot HSE06": -1.034, "HSE06": -1.037}, {"member": "polar orthorhombic (Pca2₁), (111)", "note": "Its faces have over 11 μC/cm² of uncancelled charge. Some of its molecules are on no cation, and its levels depend on how those are turned, so they aren't compared.", "r²SCAN+rVV10": -1.3, "r²SCAN": -1.155, "PBEsol": -1.151, "LDA": -1.547, "one-shot HSE06": -0.984, "HSE06": -0.988}, {"member": "tetragonal (P4₂/nmc), (101)", "note": "A film that we count as having left this phase is 0.06 J/m² lower in r²SCAN+rVV10. The bare film that its change counts from is only metastable, 0.02 J/m² over one that has left the phase, in r²SCAN+rVV10.", "r²SCAN+rVV10": -1.263, "r²SCAN": -1.124, "PBEsol": -1.094, "LDA": -1.477, "one-shot HSE06": -0.956, "HSE06": -0.958}], "agreement": {"margin": 0.03, "all methods": {"on_each_member's_sign": {"agree": 4, "disagree": 0}, "on_each_pair's_order": {"agree": 3, "disagree": 0, "too_close_to_tell": 3}}, "r²SCAN against r²SCAN+rVV10": {"on_each_member's_sign": {"agree": 4, "disagree": 0}, "on_each_pair's_order": {"agree": 5, "disagree": 0, "too_close_to_tell": 1}, "mean_difference": 0.144, "mean_absolute_difference_as_percent_of_the_mean_size": 11.1, "mean_absolute_difference_in_changes_between_members_as_percent_of_their_mean_size": 10.7}, "PBEsol against r²SCAN+rVV10": {"on_each_member's_sign": {"agree": 4, "disagree": 0}, "on_each_pair's_order": {"agree": 4, "disagree": 0, "too_close_to_tell": 2}, "mean_difference": 0.154, "mean_absolute_difference_as_percent_of_the_mean_size": 11.9, "mean_absolute_difference_in_changes_between_members_as_percent_of_their_mean_size": 42.1}, "LDA against r²SCAN+rVV10": {"on_each_member's_sign": {"agree": 4, "disagree": 0}, "on_each_pair's_order": {"agree": 5, "disagree": 0, "too_close_to_tell": 1}, "mean_difference": -0.233, "mean_absolute_difference_as_percent_of_the_mean_size": 18.0, "mean_absolute_difference_in_changes_between_members_as_percent_of_their_mean_size": 28.5}, "one-shot HSE06 against r²SCAN+rVV10": {"on_each_member's_sign": {"agree": 4, "disagree": 0}, "on_each_pair's_order": {"agree": 4, "disagree": 0, "too_close_to_tell": 2}, "mean_difference": 0.315, "mean_absolute_difference_as_percent_of_the_mean_size": 24.3, "mean_absolute_difference_in_changes_between_members_as_percent_of_their_mean_size": 26.7}, "HSE06 against r²SCAN+rVV10": {"on_each_member's_sign": {"agree": 4, "disagree": 0}, "on_each_pair's_order": {"agree": 4, "disagree": 0, "too_close_to_tell": 2}, "mean_difference": 0.311, "mean_absolute_difference_as_percent_of_the_mean_size": 24.0, "mean_absolute_difference_in_changes_between_members_as_percent_of_their_mean_size": 27.0}}}, {"quantity": "the mean surface stress, in N/m", "methods_and_checks": ["Single points, in VASP unless another code is named, on r²SCAN+rVV10 structures that the learned potential PET-MAD searched, at 0 K with static nuclei. One-shot HSE06 is HSE06's energy and levels on r²SCAN+rVV10's orbitals, without self-consistency. It hasn't been checked against measurements. A search with twice the effort, from another seed, found a lower form, by over 0.02 J/m², in 3 of 34 films with an ending or moved ions that keep their phase. The largest gain was 0.09 J/m², or 8% of their mean surface energy. The records give the forms so found, but a film with no such start may have missed as much."], "members": [{"member": "monoclinic (P2₁/c), (-111)", "note": "Some of its molecules are on no cation, and its levels depend on how those are turned, so they aren't compared.", "r²SCAN+rVV10": 1.45}, {"member": "monoclinic (P2₁/c), (111)", "r²SCAN+rVV10": 0.3}, {"member": "polar orthorhombic (Pca2₁), (111)", "note": "Its faces have over 11 μC/cm² of uncancelled charge. Some of its molecules are on no cation, and its levels depend on how those are turned, so they aren't compared."}, {"member": "tetragonal (P4₂/nmc), (101)", "note": "A film that we count as having left this phase is 0.06 J/m² lower in r²SCAN+rVV10. The bare film that its change counts from is only metastable, 0.02 J/m² over one that has left the phase, in r²SCAN+rVV10.", "r²SCAN+rVV10": -0.11}]}]}